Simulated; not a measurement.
{"formula": "Ag3BSe4", "space_group": "Pmn2_1", "property": "Bader charges", "method": {"name": "r²SCAN, with Bader's analysis of the density", "program": "our DFT code", "known_error": "In our tests on over 100 crystals, our DFT code's and VASP's mean charges of an element differed by 0.01 e in the median, and by about 0.3 e at most, in perchlorates, where our DFT code's match a calculation with all the electrons."}, "notes": ["A Bader charge is not an oxidation state: in a salt it's usually smaller, and in an alloy it also counts how the atoms share the space.", "Our own script averages the atoms' charges, and gives any maximum of the density on a bond between two like atoms of a non-metal or metalloid to those atoms.", "Electrons between the atoms, as in an electride, count as an atom's unless the density has a maximum there."], "caution": "The crystal's structure or ground state is in some doubt; see the notes after the results.", "values": {"mean_charges_e": {"Ag": 0.36, "B": 0.87, "Se": -0.49}, "mean_basin_volumes_Å3": {"Ag": 21.5, "B": 6.5, "Se": 26.6}}, "structure": {"cell": {"a": 7.643, "b": 6.665, "c": 6.967}, "sites": [["Ag", "2a", 0, 0.1007, 0], ["Ag", "4b", 0.2326, 0.6883, 0.0083], ["B", "2a", 0, 0.8197, 0.4682], ["Se", "2a", 0, 0.1097, 0.3718], ["Se", "2a", 0, 0.8034, 0.7618], ["Se", "4b", 0.2261, 0.6826, 0.3768]], "relaxed_in": "r²SCAN", "starting_structure": "a calculated one from the Alexandria database"}, "ground_state": {"method": "r²SCAN", "program": "our DFT code", "energy_above_hull_meV_per_atom": 86, "magnetic_order": "none"}, "notes_on_the_results": {"notes": ["The remaining notes are on the crystal's structure and ground state.", "Started from a learned potential's guess instead, DFT relaxes the crystal into another form, with space group Pmn2_1 and 21.83 Å³ per atom, which is 4 meV per atom lower."]}, "run_times": {"this_property": ["Our DFT code, r²SCAN single point with Bader charges (16 atoms, 250 k-points): 29 s on 16 vCPUs (AMD EPYC)."]}}